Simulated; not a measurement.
{"formula": "CuHfSn2S5", "space_group": "Cmc2_1", "property": "electric field gradients and quadrupole couplings", "method": {"name": "r²SCAN", "program": "dft", "known_error": "In our tests on 74 crystals, 83 quadrupole couplings of various elements lay typically 10% from the measured ones, and within 25% four times in five, though small ones can be far off."}, "notes": ["The gradients are for atoms at rest. Vzz is the tensor's principal value of largest size. A coupling is the size of eQVzz/h, for the isotope's tabulated quadrupole moment Q (Stone, IAEA, INDC(NDS)-0833, 2021). A site's number counts its element's sites in the structure's order.", "Spin–orbit coupling is left out, which can move the gradients at and beside Hf and Sn. In our tests it moved some heavy elements' by next to nothing, and Bi's in Bi₂Se₃ by over half."], "caution": "Some of these results are doubtful; see the notes after them.", "values": {"sites": {"Cu": {"Vzz_1e21_V_per_m2": -2.21, "asymmetry": 0.47, "Vzz_axis": "towards a neighbouring S", "isotope": "63Cu", "quadrupole_coupling_size_MHz": 11.7, "highest_NQR_line_MHz": 6.08}, "Hf": {"Vzz_1e21_V_per_m2": 4.29, "asymmetry": 0.12, "isotope": "177Hf", "quadrupole_coupling_size_MHz": 349, "highest_NQR_line_MHz": 74.7}, "Sn1": {"Vzz_1e21_V_per_m2": 18.4, "asymmetry": 0.27}, "Sn2": {"Vzz_1e21_V_per_m2": 10.8, "asymmetry": 0.62}, "S1": {"Vzz_1e21_V_per_m2": 7.41, "asymmetry": 0.57, "isotope": "33S", "quadrupole_coupling_size_MHz": 12.4, "highest_NQR_line_MHz": 6.55}, "S2": {"Vzz_1e21_V_per_m2": -7.04, "asymmetry": 0.82, "isotope": "33S", "quadrupole_coupling_size_MHz": 11.8, "highest_NQR_line_MHz": 6.53}, "S3": {"Vzz_1e21_V_per_m2": 4.81, "asymmetry": 0.14, "isotope": "33S", "quadrupole_coupling_size_MHz": 8.08, "highest_NQR_line_MHz": 4.05}, "S4": {"Vzz_1e21_V_per_m2": -2.86, "asymmetry": 0.54, "isotope": "33S", "quadrupole_coupling_size_MHz": 4.79, "highest_NQR_line_MHz": 2.51}, "S5": {"Vzz_1e21_V_per_m2": -3.61, "asymmetry": 0.18, "isotope": "33S", "quadrupole_coupling_size_MHz": 6.05, "highest_NQR_line_MHz": 3.04}}}, "structure": {"cell": {"a": 3.692, "b": 16.413, "c": 12.725}, "sites": [["Cu", "4a", 0, 0.0624, 0], ["Hf", "4a", 0, 0.3089, 0.4101], ["Sn", "4a", 0, 0.3868, 0.1274], ["Sn", "4a", 0, 0.3935, 0.7876], ["S", "4a", 0, -0.0005, 0.1589], ["S", "4a", 0, 0.1492, 0.421], ["S", "4a", 0, 0.1986, 0.0435], ["S", "4a", 0, 0.2102, 0.7676], ["S", "4a", 0, 0.4606, 0.3987]], "relaxed_in": "r²SCAN", "starting_structure": "a calculated one from the Alexandria database"}, "ground_state": {"method": "r²SCAN", "program": "dft", "energy_above_hull_meV_per_atom": 98, "magnetic_order": "none"}, "notes_on_the_results": {"notes": ["By Löwdin's projections, Cu's d orbitals hold 9.66 electrons, and dxy + dx²−y² − (dxz + dyz)/2 − dz² is −0.01, with z along the axis of Vzz. These counts move charge from anions to cations, so they compare only between sites with like neighbours, and to about 0.03 electron. A positive imbalance makes Vzz more positive, but uneven p orbitals, which aren't counted, often outweigh it.", "At Hf, Sn1, Sn2, S1, S2, S3, S4 and S5, a coarser mesh of k-points may change the gradient by up to a quarter, or by 0.04 × 10²¹ V/m² where it is small.", "Where the asymmetry is near 1, Vzz's sign and axis say little.", "The remaining notes are on the crystal's structure and ground state.", "Started from a learned potential's guess instead, DFT relaxes the crystal into another form, with space group Cmc2_1 and 22.97 Å³ per atom, which is 17 meV per atom lower, and which the energy above the hull doesn't count."]}, "run_times": {"this_property": ["r²SCAN single point with electric field gradients, 2 runs (18 atoms): 50 s (240 k-points) and 1.8 min (480 k-points) on 16 vCPUs (Intel Xeon).", "r²SCAN single point (18 atoms, 240 k-points): 61 s on 16 vCPUs (Intel Xeon).", "Together these used 59 vCPU-minutes."]}}